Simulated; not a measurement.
{"formula": "Sm3MnGaS7", "space_group": "P6_3", "property": "surface energy and band edges", "of": {"face": "(1 1 -2 0)", "termination": "Sm, with SmS2 at 0.70 Å beneath it as cut"}, "method": {"name": "r²SCAN on a slab, with HSE06 for the band edges that are marked so", "program": "our DFT code", "known_error": "Magnets with a gap are untested, and on ten faces of other crystals ionisation energies were on average 0.8 eV too low in r²SCAN and 0.4 eV off in HSE06, and up to 1.7 and 1.1 too low."}, "notes": ["The slab was started in the crystal's magnetic order, and no other was tried at the face.", "The band edges are the crystal's own, and leave out the face's states in the gap.", "The moments are sizes, for each element's outermost atoms, however deep those lie. Each is within a sphere whose radius is about 0.4 of its atom's shortest bond, so a change in that bond at the face changes the value by that alone.", "The cut isn't flat, but goes round some atoms.", "The cut breaks 13.3 Sm–S (2.81 to 3.03 Å) bonds per nm², besides 1.9 Sm–Mn (3.45 Å) and 1.0 Sm–S (3.74 Å) contacts, for the two new faces together.", "The slab's atoms weren't shaken in DFT, so any distortion that orders the orbitals at the face may have been missed. In our tests with a U on six faces whose ions have a choice of orbitals, shaking lowered two surface energies, by 12 and 23%.", "The band edges leave out the 4f levels of Sm, which may really lie in the gap and set the ionisation energy or the affinity.", "The slab is bare and stoichiometric. A learned potential (PET-OMat) chose its cut and starting positions, from which r²SCAN relaxed it, with its middle held. A reconstruction may have been missed.", "The remaining notes are on the crystal's structure and ground state.", "Sm is calculated as trivalent, with its 4f electrons held in the core, so their moment and levels are left out. Its PAW file is pslibrary's, regenerated with an added f projector that was set by agreement with VASP.", "Sm's empty 4f level may really lie below the conduction band, and narrow the gap.", "r²SCAN can choose the wrong magnetic order, or give one to a crystal that really has none."], "caution": "The crystal's structure or ground state is in some doubt; see the notes after the results.", "values": {"surface_energy_J_per_m2": 0.82, "ionisation_energy_eV": 4.04, "electron_affinity_eV": 2.2, "ionisation_energy_hse06_eV": 4.62, "electron_affinity_hse06_eV": 1.81, "gap_at_face_eV": 1.72, "filled_surface_states_above_valence_top_eV": 0.12, "tensile_surface_stress_averaged_over_directions_N_per_m": 0.2, "outer_atoms_move_out_from_slab_middle_A": {"Sm": -0.44}, "moment_within_spheres_of_topmost_atoms_μB": {"Mn": 4.16}, "their_moment_within_spheres_in_the_crystal_μB": {"Mn": 4.2}}, "structure": {"cell": {"a": 9.863, "c": 6.159}, "sites": [["Sm", "6c", 0.1511, 0.3781, 0], ["Mn", "2a", 0, 0, 0.31], ["Ga", "2b", "1/3", "2/3", 0.4223], ["S", "2b", "1/3", "2/3", 0.7868], ["S", "6c", 0.1, 0.2398, 0.5751], ["S", "6c", 0.0928, 0.5728, 0.2692]], "relaxed_in": "r²SCAN", "starting_structure": "a calculated one from the Materials Project", "slab": {"atoms": 120, "thickness_A": 24.7, "surface_cell": {"a": 6.16, "b": 17.08, "gamma": 90.0}}}, "ground_state": {"method": "r²SCAN", "program": "our DFT code", "energy_above_hull_meV_per_atom": 0, "magnetic_order_without_4f_moments": "antiferromagnetic"}, "notes_on_the_results": {"notes": ["The remaining notes are on the crystal's structure and ground state.", "Without a U, the gap in r²SCAN of a compound with moments on an open d shell can be several times too narrow."]}, "run_times": {"this_property": ["The learned potential PET-OMat, first guess at the structure, which DFT may not use (24 atoms): 10 s on 4 vCPUs (AMD EPYC).", "The learned potential PET-OMat, screening and relaxations of candidate slabs, 6 runs: from 53 s (at most 96 atoms, 1 face) to 4.7 min (at most 96 atoms, 13 faces) on 16 vCPUs, summing to 13 min.", "Our DFT code, r²SCAN single point, 18 runs (spin-polarised): from 14 s (24 atoms, 36 k-points) to 5.6 min (120 atoms, 6 k-points, cell with vacuum) on 16 vCPUs, summing to 41 min.", "Our DFT code, r²SCAN single point, 2 runs (120 atoms, 30 k-points, spin-polarised, cell with vacuum): 12 to 16 min each on 32 vCPUs (AMD EPYC).", "Our DFT code, r²SCAN relaxation in a fixed cell, 4 runs (spin-polarised, cell with vacuum): from 78 s (48 atoms, 6 k-points, 5 steps) to 2.7 min (120 atoms, 3 k-points, 5 steps) on 16 vCPUs (AMD EPYC), summing to 8.3 min.", "Our DFT code, r²SCAN single point with band energies, 3 runs (spin-polarised): from 16 s (24 atoms, 36 k-points, bands at 1 k-point) to 9.2 min (120 atoms, 8 k-points, bands at 17 k-points, cell with vacuum) on 16 vCPUs (AMD EPYC), summing to 14 min.", "Our DFT code, HSE06 single point with band energies (24 atoms, 36 k-points, bands at 2 k-points, spin-polarised): 7.6 min on 32 vCPUs (AMD EPYC).", "Our DFT code, HSE06 single point, unfinished (48 atoms, 4 k-points, spin-polarised, cell with vacuum): 15 h on 16 vCPUs (AMD EPYC).", "Our DFT code, HSE06 single point (72 atoms, 2 k-points, spin-polarised, cell with vacuum): 70 min on 32 vCPUs (Intel Xeon).", "Together these used 317 vCPU-hours.", "These runs were for 6 cuts of its faces together."]}}